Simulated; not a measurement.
{"formula": "Bi2Se3", "space_group": "R-3m", "property": "a dopant's or impurity's charge states, levels and formation energy", "of": {"defect": "Au on Bi's site"}, "series": ["Guests on Bi's site in Bi2Se3 (R-3m)", "Au on Bi's site in different crystals"], "results": {"r²SCAN+rVV10": {"method": {"name": "r²SCAN+rVV10 supercell at one k-point, searched from several starting structures in PBEsol, corrected for its size, and set against HSE06's band edges, with the energies of the states that are stable or nearly so from a larger supercell of 95 atoms at four k-points", "program": "VASP 6.6.1 for the supercells and the alignment of the band edges, and our DFT code for the host's permittivities, gap in HSE06 and competing phases, with our own scripts for the search, the relaxations and the size correction", "known_error": "As it's run here, against 33 measured levels of 4d and 5d metals on a site (21 in Si or Ge), this method was 0.18 eV off on average, or 14% of the gap (35% at worst), and mostly too high, where guessing mid-gap is 26% off. Any that it didn't find in the gap (5) count as at its edge. That passed our mark. For impurities of all sorts it missed our pass mark in Ge, since it lacked over a fifth of the levels and it often mistook the change from one guest to another: 29 levels were 24% of the gap off on average, and mostly too high. The tests of the method as it's run here weren't blind: the calculation, and our rules for which values count, were refined after results on those cases had been seen, though nothing was fitted to them. Formation energies were checked only for 8 interstitial 3d metals in Si, and were 0.43 eV (16%) from measured ones on average, and mostly too low.", "formation_energies": "They are VASP's, all raised by 0.04 eV, which is our DFT code's difference from it on single points at a charge of −2, each with its own elements. That is because VASP's PAW files here are lighter."}, "values": {"host_band_gap_in_HSE06_eV": 0.81, "stable_charges": [2, 0, -2], "transition_levels": [{"charges": "+2/0", "above_valence_band_eV": 0.22, "below_conduction_band_eV": 0.59}, {"charges": "0/-2", "above_valence_band_eV": 0.26, "below_conduction_band_eV": 0.55}], "formation_energy_with_fermi_level_at_valence_band_top_eV": {"+2": 0.74, "+1": 1.13, "0": 1.18, "-1": 1.64, "-2": 1.71}, "formation_energy_with_fermi_level_in_mid_gap_eV": 0.9, "growth_for_these_energies": {"favours_the_defect": "most", "chemical_potentials_from_elements_at_0_K_eV": {"Au": -0.18, "Bi": -1.09}, "in_equilibrium_with": ["elemental Se", "solid AuSe from the Materials Project"]}, "capture_of_a_carrier": {"check_of_the_relaxation_energy": {"method": "r²SCAN+rVV10 in VASP, on its own structures, corrected for each cell's size", "in_the_first_supercell_at_one_k_point_eV": 0.22, "in_95_atoms_with_four_k_points_eV": 0.27}, "charge_before": 2, "captures": "electron", "zero_phonon_line_eV": 0.42, "relaxation_energy_eV": 0.22, "mean_phonon_energy_meV": 16, "huang_rhys_factor": 13.9, "classical_barrier_to_nonradiative_capture_eV": 0.04, "emission_peak_if_radiative_eV": null, "emission_width_at_300_K_eV": null}}, "bader_charges": {"method": "Bader's partition of r²SCAN+rVV10's density in our DFT code, on VASP's structures and spins, in units of e. They are usually much smaller than formal charges.", "by_the_cell's_charge": {"+2": {"guest": 0.19, "atom_that_it_replaces": 1.11, "nearest_neighbours": [{"element": "Se", "count": 4, "mean_charge": -0.51, "in_the_perfect_crystal": -0.78}]}, "0": {"guest": 0.21, "atom_that_it_replaces": 1.11, "nearest_neighbours": [{"element": "Se", "count": 4, "mean_charge": -0.56, "in_the_perfect_crystal": -0.78}]}, "−2": {"guest": 0.01, "atom_that_it_replaces": 1.11, "nearest_neighbours": [{"element": "Se", "count": 3, "mean_charge": -0.56, "in_the_perfect_crystal": -0.66}]}}}, "second_code": {"method": "Our DFT code repeated the stable states in r²SCAN+rVV10 as single points on VASP's structures and spins, with its own PAW files and its own energies of the elements. It then searched each for a lower electronic state, with the spin free and the atoms held. The structures, the band edges, any change in a larger supercell and any hydrogen-like estimate are taken from the first calculation, so those aren't checked.", "levels_above_valence_band": {"(+2/0)": {"VASP_eV": 0.22, "dft_eV": 0.23, "difference_as_percent_of_the_gap": 1.2}, "(0/−2)": {"VASP_eV": 0.26, "dft_eV": 0.28, "difference_as_percent_of_the_gap": 2.7}}, "formation_energy_from_the_elements_in_mid_gap": {"VASP_eV": 1.78, "dft_eV": 1.82, "difference_as_percent": 2.0}, "search_by_charge": {"+2": "It found no state more than 0.05 eV lower.", "0": "It found no state more than 0.05 eV lower.", "−2": "It found no state more than 0.05 eV lower."}}, "g0w0": {"method": "Our DFT code ran G₀W₀ from r²SCAN, without spin–orbit coupling, on the host's own cell, with a k-mesh of 7×7×3, and on the defect's closed shells, with the supercell's 50 sites and one k-point. A closed shell's quasiparticle gives the level with the atoms held, and our own code corrects that for the cell's size, taking its charge as a point. VASP's energy of the relaxation that follows is added where an electron leaves, and subtracted where one arrives. A level that takes several electrons at once is the mean of its steps. These levels weren't converged in the cell's size or checked against measurements, and a d or f level can depend strongly on the functional from which G₀W₀ starts.", "host's_gap_eV": 0.81, "levels": {"(0/−2)": {"r²SCAN+rVV10's_level_as_percent_of_HSE06's_gap": 33, "G₀W₀'s_level_above_its_valence_band_eV": 0.2, "as_percent_of_its_gap": 25, "steps": [{"from_charge": 0, "to_charge": -1, "G₀W₀'s_level_with_the_atoms_held_eV": 0.78, "r²SCAN+rVV10's_relaxation_energy_eV": 0.29, "change_in_a_larger_supercell_eV": -0.04}, {"from_charge": -2, "to_charge": -1, "G₀W₀'s_level_with_the_atoms_held_eV": -0.19, "r²SCAN+rVV10's_relaxation_energy_eV": 0.11, "change_in_a_larger_supercell_eV": 0.04}]}}}}, "HSE06": {"method": {"name": "HSE06 supercell at one k-point, with the atoms relaxed from where r²SCAN+rVV10 left them after a search in PBEsol, and corrected for its size, with r²SCAN+rVV10's changes of energy in a larger supercell of 95 atoms at four k-points", "program": "Our DFT code, after the semilocal runs in VASP 6.6.1, with our own scripts for the search, the relaxations and the size correction", "known_error": "As it's run here, against 33 measured levels of 4d and 5d metals on a site (21 in Si or Ge), this method was 0.12 eV off on average, or 10% of the gap (32% at worst), and mostly too high, where guessing mid-gap is 26% off. Any that it didn't find in the gap (6) count as at its edge. That passed our mark. For impurities of all sorts it missed our pass mark in Ge, since it lacked over a fifth of the levels and it often mistook the change from one guest to another: 30 levels were 24% of the gap off on average, and mostly too high. The tests of the method as it's run here weren't blind: the calculation, and our rules for which values count, were refined after results on those cases had been seen, though nothing was fitted to them."}, "values": {"host_band_gap_eV": 0.84, "stable_charges": [2, -2], "further_charges_may_be_stable": true, "transition_levels": [{"charges": "+2/-2", "above_valence_band_eV": 0.3, "below_conduction_band_eV": 0.54}]}}, "DD-RSH-CAM": {"method": {"name": "DD-RSH-CAM supercell at one k-point, with the atoms relaxed from where r²SCAN+rVV10 left them after a search in PBEsol, and corrected for its size, with r²SCAN+rVV10's changes of energy in a larger supercell of 95 atoms at four k-points", "program": "Our DFT code, after the semilocal runs in VASP 6.6.1, with our own scripts for the search, the relaxations and the size correction", "known_error": "As it's run here, against 31 measured levels of 4d and 5d metals on a site (21 in Si or Ge), this method was 0.17 eV off on average, or 13% of the gap (32% at worst), and mostly too high, where guessing mid-gap is 25% off. Any that it didn't find in the gap (6) count as at its edge. That passed our mark. It gave no value for 2 more. For impurities of all sorts it missed our pass mark in Ge, since it lacked over a fifth of the levels and it often mistook the change from one guest to another: 30 levels were 23% of the gap off on average, and mostly too high. The tests of the method as it's run here weren't blind: the calculation, and our rules for which values count, were refined after results on those cases had been seen, though nothing was fitted to them."}, "values": {"host_band_gap_eV": 0.75, "stable_charges": null, "transition_levels": [{"charges": "+2/-2", "above_valence_band_eV": null, "below_conduction_band_eV": null}]}}}, "formation_energy_from_the_elements_in_mid_gap": {"about": "The guest comes from its element at 0 K, and any atom that it replaces returns to its own, so no compound limits their chemical potentials. The Fermi level is in the middle of HSE06's gap, and each method has its own lowest charge there. The elements have r²SCAN's structures and magnetic orders in each method, but for weak moments and moves worth under 0.05 eV, and any change that r²SCAN found in a larger supercell is added in each. Unless it's noted otherwise, the r²SCAN and rev-vdW-DF2 values are VASP's, shifted by our DFT code's difference from it on single points in r²SCAN. The HSE06 value comes from the same code and supercells as its levels, with no dispersion forces. The rev-vdW-DF2 value comes from single points in VASP on r²SCAN's structures and spins, at each charge within 0.5 eV of the lowest in r²SCAN. HSE06's and rev-vdW-DF2's formation energies haven't been checked against measurements.", "r²SCAN+rVV10": {"program": "VASP, shifted towards our DFT code", "charge": -2, "energy_eV": 1.82}, "HSE06": {"program": "our DFT code", "charge": -2, "energy_eV": 1.57, "by_charge_with_fermi_level_at_valence_band_top_eV": {"+2": 1.21, "−2": 2.41}}, "rev-vdW-DF2": {"program": "VASP, shifted towards our DFT code", "charge": -2, "energy_eV": 1.87}, "agreement": {"on_the_sign": "they agree", "spread_eV": 0.3, "spread_as_percent_of_the_mean_size": 17}}, "explaining_quantities": {"about": "These are for the first supercell, and the charges that came out stable, except those whose energy is only an estimate. Each functional relaxes from the last one's structure, and stops once it's predicted to gain under 8 meV more (16 in r²SCAN, after its first step), so distances may be a few hundredths of an Å off its own minimum, or still the last one's. One k-point can split bonds that should be equal, by as much as 6% for a soft centre in a narrow gap, and so a splitting of that size doesn't show a real distortion. A guest's move off its site may be false too. Orbitals are Kohn–Sham ones at the supercell's one k-point, which misses the band edges, and count from that functional's own valence-band top with no correction for the cell's charge, so they aren't transition levels. The nearest atoms needn't all be bonded.", "host_band_edges_on_r²SCAN+rVV10's_structure_with_the_mean_potentials_aligned": {"r²SCAN+rVV10": {"valence_band_top_eV": 0.0, "conduction_band_bottom_eV": 0.59}, "HSE06": {"valence_band_top_eV": -0.17, "conduction_band_bottom_eV": 0.64}}, "host_static_permittivity_in_r²SCAN_principal_values": [14.5, 81.7, 81.7], "r²SCAN+rVV10": {"moments_and_shares": "within VASP's atomic spheres", "nearest_atoms_of_the_replaced_atom_Å": {"Se": [2.84, 2.85, 2.86, 3.07, 3.07, 3.07]}, "by_charge": {"+2": {"nearest_atoms_Å": {"Se": [2.52, 2.53, 2.54, 2.56, 3.16, 3.85]}, "guest_off_its_site_Å": 0.35, "largest_move_of_a_host_atom_Å": 0.82, "the_cell's_moment_μB": 0, "highest_filled_orbital": {"eV": -0.26, "percent_on_the_guest": 2}, "lowest_empty_orbital": {"eV": 0.44, "percent_on_the_guest": 26}}, "0": {"nearest_atoms_Å": {"Se": [2.54, 2.54, 2.56, 2.57, 3.16, 3.26]}, "guest_off_its_site_Å": 0.26, "largest_move_of_a_host_atom_Å": 0.46, "the_cell's_moment_μB": 0, "highest_filled_orbital": {"eV": -0.25, "percent_on_the_guest": 5}, "lowest_empty_orbital": {"eV": 0.46, "percent_on_the_guest": 28}}, "-2": {"nearest_atoms_Å": {"Se": [2.51, 2.52, 2.58, 3.86, 3.9, 3.95]}, "guest_off_its_site_Å": 1.24, "largest_move_of_a_host_atom_Å": 0.17, "the_cell's_moment_μB": 0, "highest_filled_orbital": {"eV": -0.2, "percent_on_the_guest": 27}, "lowest_empty_orbital": {"eV": 1.17, "percent_on_the_guest": 1}}}}, "HSE06": {"moments_and_shares": "Hirshfeld's and Voronoi's, in our DFT code", "nearest_atoms_of_the_replaced_atom_Å": {"Se": [2.84, 2.84, 2.85, 3.06, 3.06, 3.07]}, "by_charge": {"+2": {"nearest_atoms_Å": {"Se": [2.5, 2.51, 2.52, 2.54, 3.15, 3.91]}, "guest_off_its_site_Å": 0.37, "largest_move_of_a_host_atom_Å": 0.86, "the_cell's_moment_μB": 0, "highest_filled_orbital": {"eV": -0.25, "percent_on_the_guest": 1}, "lowest_empty_orbital": {"eV": 0.88, "percent_on_the_guest": 16}}, "-2": {"nearest_atoms_Å": {"Se": [2.52, 2.53, 2.59, 3.92, 3.93, 3.99]}, "guest_off_its_site_Å": 1.23, "largest_move_of_a_host_atom_Å": 0.17, "the_cell's_moment_μB": 0, "highest_filled_orbital": {"eV": -0.28, "percent_on_the_guest": 11}, "lowest_empty_orbital": {"eV": 1.42, "percent_on_the_guest": 1}}}}, "DD-RSH-CAM": {"moments_and_shares": "Hirshfeld's and Voronoi's, in our DFT code", "nearest_atoms_of_the_replaced_atom_Å": {"Se": [2.84, 2.84, 2.85, 3.07, 3.07, 3.07]}, "by_charge": {"+2": {"is_settled": false, "nearest_atoms_Å": {"Se": [2.51, 2.52, 2.54, 2.56, 3.15, 3.9]}, "guest_off_its_site_Å": 0.37, "largest_move_of_a_host_atom_Å": 0.84, "the_cell's_moment_μB": 0, "highest_filled_orbital": {"eV": -0.28, "percent_on_the_guest": 1}, "lowest_empty_orbital": {"eV": 0.71, "percent_on_the_guest": 16}}, "-2": {"is_settled": false, "nearest_atoms_Å": {"Se": [2.54, 2.54, 2.6, 3.91, 3.93, 3.99]}, "guest_off_its_site_Å": 1.23, "largest_move_of_a_host_atom_Å": 0.18, "the_cell's_moment_μB": 0, "highest_filled_orbital": {"percent_on_the_guest": 1}, "lowest_empty_orbital": {"eV": 1.33, "percent_on_the_guest": 1}}}}}, "structure": {"host": {"relaxed_in": "r²SCAN+rVV10", "relaxed_by": "our DFT code", "cell": {"a": 4.145, "c": 29.28}, "sites": [["Bi", "6c", 0, 0, 0.3994], ["Se", "3a", 0, 0, 0], ["Se", "6c", 0, 0, 0.2143]], "starting_structure": "a measured one from the Crystallography Open Database"}, "defect_in_r²SCAN+rVV10": {"supercell_vectors_Å": [[-10.362, 3.589, 0.0], [-4.145, -4.786, -9.76], [-6.217, -5.982, 9.76]], "the_16_nearest_atoms_from_the_guest_by_charge_Å": {"+2": [["Se", 1.66, -1.03, 1.6], ["Se", -0.03, 1.97, 1.59], ["Se", -0.03, -2.14, -1.38], ["Se", -1.72, 1.11, -1.54], ["Se", 2.26, 1.3, -1.79], ["Se", -2.49, -1.47, 2.54], ["Bi", 2.1, 3.5, 0.26], ["Bi", 4.08, -0.01, 0.29], ["Bi", 1.96, -3.58, 0.31], ["Bi", -2.06, 3.54, 0.33], ["Bi", -0.03, 2.28, -3.47], ["Bi", 2.09, -1.22, -3.47], ["Bi", -2.1, -1.29, -3.51], ["Bi", -4.25, -0.09, 0.58], ["Bi", -2.16, -3.68, 0.56], ["Se", 0.04, 4.74, -1.58]], "0": [["Se", -1.73, -1.01, 1.56], ["Se", 1.73, -1.03, 1.55], ["Se", 1.83, 1.04, -1.46], ["Se", -1.82, 1.07, -1.46], ["Se", 0.02, -2.58, -1.83], ["Se", 0.01, 2.59, 1.98], ["Bi", -2.03, -3.56, 0.19], ["Bi", -4.11, 0.03, 0.28], ["Bi", 2.04, -3.57, 0.2], ["Bi", 1.99, 3.59, 0.4], ["Bi", -1.99, 3.59, 0.42], ["Bi", 4.13, 0.02, 0.28], ["Bi", 0.02, 2.38, -3.6], ["Bi", 2.06, -1.25, -3.58], ["Bi", -2.06, -1.24, -3.62], ["Se", -0.02, 4.76, -1.66]], "-2": [["Se", 0.1, 2.48, 0.38], ["Se", -2.09, -1.35, 0.38], ["Se", 2.21, -1.29, 0.34], ["Se", -2.01, 1.11, 3.11], ["Se", -2.0, 1.11, -3.16], ["Se", 2.14, 1.12, 3.12], ["Se", 0.06, -2.48, 3.11], ["Se", 2.14, 1.1, -3.16], ["Se", 0.05, -2.49, -3.2], ["Bi", -1.97, 3.46, -1.22], ["Bi", -4.0, -0.09, -1.21], ["Bi", 2.11, 3.47, -1.24], ["Bi", -1.97, -3.62, -1.23], ["Bi", 4.15, -0.1, -1.22], ["Bi", 2.13, -3.59, -1.22], ["Bi", 0.06, -0.11, 4.65]]}}}, "notes": {"on all the methods": ["Charges from +4 to −2 were calculated, in a supercell of 50 atoms whose images lie 11.0 Å apart. There, at one mean-value k-point, away from Γ, VASP relaxed 120 defect structures with PBEsol, and then, with r²SCAN+rVV10, the best at each charge that the defect held. A relaxation stops, often at its first step in the second functional, once it is predicted to gain under 4 meV more in the first or 8 meV in the second (16 after its first step), and that gain is counted. One that runs out of steps may have up to 50 meV left. The size correction (after Kumagai and Oba) uses a static permittivity of 15 to 82 by axis. Of the structures in PBEsol, 52 began from random distortions, at charges of +2, +1, 0, −1 and −2, and five of these came to no usable end. Where PBEsol left other forms near the best there, the lowest few were relaxed in r²SCAN+rVV10 too. Last, nine in PBEsol began from the best structure of a nearby charge, which led to a lower state at a charge of +4. That stage, with its finds carried to nearby charges, lowered the first supercell's own state by 0.48 eV at +4, 0.64 eV at +2 and 0.07 eV at +1. Since the first supercell's size can decide between close structures, three more of them, at charges of +2 and −2, were relaxed in r²SCAN+rVV10 in a larger one too. For the charge +2 such a structure lies 0.26 eV (33% of HSE06's gap) below the earlier choice there, and 0.02 eV above it in the first supercell. It takes that one's place in both cells. A structure that was replaced didn't go on to the hybrids, in which it could be the lower.", "An electron that might trap itself beside it wasn't sought.", "Only the nearest neighbours are listed, so longer bonds may be left out.", "Every value leaves out spin–orbit coupling, which in r²SCAN+rVV10 narrows the host's gap by 0.55 eV (91%). It is strong in the 5d shell of Au, so any level or spin that involves that shell is less sure.", "The host was relaxed with its symmetry kept. On a coarser k-mesh that both codes took, VASP's gap with the supercell's PAW files differs from our DFT code's in HSE06 by +0.001 eV (+0.1%), and in DD-RSH-CAM by +0.022 eV (+3.0%).", "DD-RSH-CAM's share of exact exchange comes from the electronic permittivity in r²SCAN, and wasn't made self-consistent. Fitted to the screening in the random-phase approximation on r²SCAN's bands, its inverse range is 1.19 Å⁻¹.", "Spin–orbit coupling closes the host's gap in r²SCAN, or nearly does, and may invert its bands, so that gap's change may understate how far the edges move.", "The search can still miss a lower structure. In 91 settled defects of a random sample, twelve further random starting structures at each charge that they held lowered the least energy at some Fermi level by over 0.1 eV in 11, in r²SCAN's first supercell. The median of those falls was 0.4 eV (17% of the gap), and the largest 1.9 eV. Counting unstable charges too, 27 of 424 states fell by over 0.1 eV. This record's values include no such further random structures.", "At a charge of +4 and +1, the search's last stage replaced its earlier state, for a gain of under 0.5 eV. That earlier state could still be the lower in a larger supercell or a hybrid.", "To scale any error here, 0.1 eV is 12% of this crystal's gap in HSE06. The tests and other runs of ours that the methods' notes cite mostly used earlier builds of the programs."], "on r²SCAN+rVV10": ["Aligned by the mean electrostatic potential, HSE06's valence-band top lies 0.17 eV below r²SCAN+rVV10's, and its conduction-band bottom 0.05 eV above r²SCAN+rVV10's, whose gap is 0.59 eV with the supercell's settings. Unless it is said below, a deep level stays put while those edges move, so its depth changes by that edge's shift.", "With r²SCAN+rVV10, VASP also relaxed the states that are stable or nearly so in a larger supercell, of 95 atoms whose images lie 14.3 Å apart, and corrected them likewise. That changed their energies by +0.02 eV at +2, −0.03 eV at +1, +0.16 eV at 0, +0.13 eV at −1 and +0.16 eV at −2. In that cell they and the perfect crystal were last relaxed with four k-points in place of one, which by itself changed their energies by up to 0.14 eV. The results include those changes, while the structures and the relaxation that follows a capture are the first cell's. Any other charge takes the change of the nearest one that was repeated, or of that one's earlier structure where the larger cell chose another. Counting from the valence-band top, and with the structures that the larger cell chose, the first cell alone gave (+2/0) at 0.15 eV; (0/−2) at 0.26 eV. A still larger cell might move the formation energy by up to as much again, either way.", "Where one more hole or electron leaves the structure and the other spins much as they were, the number of such carriers that are taken to move with their band edge grows by at most one, and beyond the stable charges it doesn't fall. ", "The level (+2/0) takes more than one electron at once (negative U), and there the charge +1 lies 0.17 eV higher. The level (0/−2) takes more than one electron at once (negative U), and there the charge −1 lies 0.20 eV higher.", "At a charge of 0, it has 5 Se at 2.54 to 3.16 Å, where Bi had 6 Se at 2.85 to 3.08 Å (of which 1 Se is now 3.26 Å away), and lies 0.3 Å off the site. At a charge of +2, it has 5 Se at 2.52 to 3.16 Å, where Bi had 6 Se at 2.85 to 3.08 Å (of which 1 Se is now 3.85 Å away), and lies 0.3 Å off the site, and one Se atom has moved 0.8 Å away from the defect's site, and two Se have formed a bond of 2.39 Å. At a charge of −2, it has 3 Se at 2.51 to 2.58 Å, where Bi had 6 Se at 2.85 to 3.08 Å (of which 3 Se are now 3.90 to 4.06 Å away), and lies 1.2 Å off the site.", "At a charge of +2 the defect can capture an electron from the conduction-band bottom, which frees 0.42 eV. The atoms then move, by 3.1 amu^½ Å in mass-weighted distance, and give 0.22 eV to phonons, so the emission peaks at 0.20 eV. Of that relaxation, 0.05 eV is the correction for the cell's size, mostly for the ions' polarisation beyond it. The motion and its forces are only those within the cell. By the forces that set off that motion, the phonons' mean energy is 16 meV, and so the Huang–Rhys factor is 14. That makes the band 0.14 eV wide at half its height in the cold, and 0.26 eV at 300 K. The two states' parabolas cross 0.04 eV up, which is the classical barrier to capture without light. Any error in HSE06's gap passes into these energies. This capture is at the level (+2/+1), 0.39 eV above the valence-band top and 0.42 eV below the conduction-band bottom. That isn't among the levels above, since the state at a charge of +1 misses being stable by 0.17 eV where it comes nearest. In that state, with one unpaired electron and 59% of the atoms' spin on one Au and two Se, it has 5 Se at 2.58 to 3.17 Å, where Bi had 6 Se at 2.85 to 3.08 Å (of which 1 Se is now 3.73 Å away), and lies 0.3 Å off the site, and one Se atom has moved 0.8 Å away from the defect's site, and two Se have formed a bond of 2.41 Å. Stiff modes rule the phonons' mean energy, so the Huang–Rhys factor is a lower bound. This isn't the light of a transition within Au's own d or f shells, which wasn't calculated. By these energies so much of what the capture frees goes to phonons that it would hardly give light, so its peak and width are only for information. In our tests of an earlier version of this method in GaN, emission peaks were 0.15 to 0.9 eV too low, or 4 to 26% of its gap.", "Where Au has a partly filled d or f shell, its levels are less sure, since r²SCAN misplaces such a shell. That near the valence-band top, and at so high a charge, (+2/0) may not lie in the gap at all, given the error of the correction for the cell's size.", "With the Fermi level at the valence-band top, the formation energy is 1.86 eV at a charge of +3. By these runs that charge is never stable, and in a larger cell the defect may not keep it.", "At a charge of +4, where it isn't stable, the last carriers may be the band's own, which only so small a cell holds near the defect.", "The chemical potentials rest on energies at 0 K in r²SCAN+rVV10, by our DFT code, of the elements, the host and any competing phases, each relaxed within its symmetry and searched for lower magnetic states in small cells. Those phases were picked from lists of known and predicted crystals by earlier calculations and learned potentials' estimates, so one may have been missed. Unmeasured cells that seem to be only the host with a little of the guest weren't counted."], "on HSE06": ["Our DFT code then relaxed the perfect cell and seven of the defect's structures in HSE06, on the same lattice but without dispersion forces. The perfect cell's atoms moved by up to 0.03 Å, which gained 0.04 eV, and the defect's structures were given the same moves beforehand. The valence-band top and the gap of 0.84 eV are HSE06's by our DFT code for the crystal's own cell, whose atoms were relaxed likewise, but on a k-mesh and with its symmetry kept. That widened the gap by 0.03 eV.", "At each structure's end our DFT code searched for a lower electronic state, with the net spin free. The atoms were held in that search, so it can miss a state that is lower only once they have moved. For the states that count it found none more than 0.03 eV lower.", "With r²SCAN+rVV10, VASP also relaxed the states that are stable or nearly so in a larger supercell, of 95 atoms whose images lie 14.3 Å apart, and corrected them likewise. That changed their energies by +0.02 eV at +2, −0.03 eV at +1, +0.16 eV at 0, +0.13 eV at −1 and +0.16 eV at −2. In that cell they and the perfect crystal were last relaxed with four k-points in place of one, which by itself changed their energies by up to 0.14 eV. HSE06 wasn't run in that cell, and its energies at those charges are given the same changes. Any other charge takes the change of the nearest one that was repeated, or of that one's earlier structure where the larger cell chose another.", "As the Fermi level rises through the gap, the defect's charge goes from +2 to −2. (+2/−2) lies 0.30 eV above the valence-band top and 0.54 eV below the conduction-band bottom. It takes more than one electron at once (negative U), and there the charge +1 lies 0.14 eV higher, 0 lies 0.08 eV higher and −1 lies 0.29 eV higher.", "Counting from the valence-band top, the study from r²SCAN+rVV10's energies, in HSE06's gap of 0.81 eV on r²SCAN's structure, has (+2/0) at 0.22 eV; (0/−2) at 0.26 eV.", "At a charge of +2, it has 5 Se at 2.50 to 3.15 Å, where Bi had 6 Se at 2.84 to 3.07 Å (of which 1 Se is now 3.91 Å away), and lies 0.4 Å off the site, and one Se atom has moved 0.9 Å away from the defect's site, and two Se have formed a bond of 2.35 Å. At a charge of −2, it has 3 Se at 2.52 to 2.59 Å, where Bi had 6 Se at 2.84 to 3.07 Å (of which 3 Se are now 3.93 to 4.05 Å away), and lies 1.2 Å off the site.", "At a charge of 0 it can rearrange, but the best such structure that was found misses being stable by 0.08 eV where it comes nearest: it has 5 Se at 2.52 to 3.16 Å, where Bi had 6 Se at 2.84 to 3.07 Å (of which 1 Se is now 3.28 Å away), and lies 0.3 Å off the site.", "The defect's own relaxation in HSE06 gained 0.08 eV at +4, 0.06 eV at +3, 0.05 eV at +2, 0.06 eV at +1, 0.02 eV at 0, 0.02 eV at −1 and 0.01 eV at −2.", "The following capture's numbers are only for information, and aren't settled, since one of its two states isn't counted as stable. At a charge of +1 the defect can capture a hole from the valence-band top, which frees 0.44 eV. The atoms then move, by 3.4 amu^½ Å in mass-weighted distance, and give 0.33 eV to phonons, so the emission peaks at 0.10 eV. Of that relaxation, 0.09 eV is the correction for the cell's size, mostly for the ions' polarisation beyond it. The motion and its forces are only those within the cell. By the forces that set off that motion, the phonons' mean energy is 17 meV, and so the Huang–Rhys factor is 20. That makes the band 0.18 eV wide at half its height in the cold, and 0.31 eV at 300 K. The two states' parabolas cross 0.01 eV up, which is the classical barrier to capture without light. Any error in HSE06's gap passes into these energies. This capture is at the level (+2/+1), 0.44 eV above the valence-band top and 0.40 eV below the conduction-band bottom. That isn't among the levels above, since the state at a charge of +1 misses being stable by 0.14 eV where it comes nearest. In that state, with one unpaired electron and 56% of the atoms' spin on one Au and two Se, it has 5 Se at 2.58 to 3.14 Å, where Bi had 6 Se at 2.84 to 3.07 Å (of which 1 Se is now 3.82 Å away), and lies 0.3 Å off the site, and one Se atom has moved 0.8 Å away from the defect's site, and two Se have formed a bond of 2.35 Å.", "Where Au has a partly filled d or f shell, its levels are less sure, since its starting structures and spins come from semilocal functionals, and a hybrid too can misplace such a shell. That near the valence-band top, and at so high a charge, (+2/−2) may not lie in the gap at all, given the error of the correction for the cell's size."], "on DD-RSH-CAM": ["Our DFT code then relaxed the perfect cell and seven of the defect's structures in DD-RSH-CAM, on the same lattice but without dispersion forces. The perfect cell's atoms moved by up to 0.01 Å, which gained 0.01 eV, and the defect's structures were given the same moves beforehand. The valence-band top and the gap of 0.75 eV are DD-RSH-CAM's by our DFT code for the crystal's own cell, whose atoms were relaxed likewise, but on a k-mesh and with its symmetry kept. That widened the gap by 0.02 eV. DD-RSH-CAM's share of exact exchange falls from 100% at short range to 6% at long range, which is the inverse of the crystal's electronic permittivity, and is half way between at 0.4 Å.", "At each structure's end our DFT code searched for a lower electronic state, with the net spin free. The atoms were held in that search, so it can miss a state that is lower only once they have moved. For the states that count it found none more than 0.03 eV lower.", "With r²SCAN+rVV10, VASP also relaxed the states that are stable or nearly so in a larger supercell, of 95 atoms whose images lie 14.3 Å apart, and corrected them likewise. That changed their energies by +0.02 eV at +2, −0.03 eV at +1, +0.16 eV at 0, +0.13 eV at −1 and +0.16 eV at −2. In that cell they and the perfect crystal were last relaxed with four k-points in place of one, which by itself changed their energies by up to 0.14 eV. DD-RSH-CAM wasn't run in that cell, and its energies at those charges are given the same changes. Any other charge takes the change of the nearest one that was repeated, or of that one's earlier structure where the larger cell chose another.", "As the Fermi level rises through the gap, the defect's charge seems to go from +2 to −2. (+2/−2) isn't settled: at a charge of −1, its hole might trap itself in so polar a crystal, and no distortion that would trap it was calculated. Whatever that state's energy, the charges 0 and −2 cross 0.11 eV above the valence-band top and 0.64 eV below the conduction-band bottom. The charge of +2 may not be stable at all, since the state at a charge of −1 may lie lower.", "Counting from the valence-band top, the study from r²SCAN+rVV10's energies, in HSE06's gap of 0.8 eV, has (+2/0) at 0.22 eV; (0/−2) at 0.26 eV. That puts (+2/0) 0.59 eV and (0/−2) 0.54 eV below HSE06's conduction-band bottom.", "At a charge of +2, it has 5 Se at 2.51 to 3.15 Å, where Bi had 6 Se at 2.85 to 3.08 Å (of which 1 Se is now 3.90 Å away), and lies 0.4 Å off the site, and one Se atom has moved 0.8 Å away from the defect's site, and two Se have formed a bond of 2.36 Å. At a charge of −2, it has 3 Se at 2.54 to 2.60 Å, where Bi had 6 Se at 2.85 to 3.08 Å (of which 3 Se are now 3.93 to 4.05 Å away), and lies 1.2 Å off the site.", "At a charge of 0 it can rearrange, but the best such structure that was found misses being stable by 0.15 eV where it comes nearest: it has 5 Se at 2.53 to 3.16 Å, where Bi had 6 Se at 2.85 to 3.08 Å (of which 1 Se is now 3.27 Å away), and lies 0.3 Å off the site.", "The defect's own relaxation in DD-RSH-CAM gained 0.04 eV at +4, 0.03 eV at +3, 0.03 eV at +2, 0.05 eV at +1, 0.01 eV at 0, 0.02 eV at −1 and 0.02 eV at −2.", "The following capture's numbers are only for information, and aren't settled, since one of its two states isn't counted as stable. At a charge of +2 the defect can capture an electron from the conduction-band bottom, which frees 0.50 eV. The atoms then move, by 3.4 amu^½ Å in mass-weighted distance, and give 0.27 eV to phonons, so the emission peaks at 0.23 eV. Of that relaxation, 0.06 eV is the correction for the cell's size, mostly for the ions' polarisation beyond it. The motion and its forces are only those within the cell. By the forces that set off that motion, the phonons' mean energy is 18 meV, and so the Huang–Rhys factor is 16. That makes the band 0.16 eV wide at half its height in the cold, and 0.28 eV at 300 K. The two states' parabolas cross 0.05 eV up, which is the classical barrier to capture without light. Any error in DD-RSH-CAM's gap passes into these energies. This capture is at the level (+2/+1), 0.25 eV above the valence-band top and 0.50 eV below the conduction-band bottom. That isn't among the levels above, since the state at a charge of +1 misses being stable by 0.07 eV where it comes nearest. In that state, with one unpaired electron and 66% of the atoms' spin on one Au and three Se, it has 5 Se at 2.60 to 3.14 Å, where Bi had 6 Se at 2.85 to 3.08 Å (of which 1 Se is now 3.81 Å away), and lies 0.3 Å off the site, and one Se atom has moved 0.8 Å away from the defect's site, and two Se have formed a bond of 2.36 Å.", "Where Au has a partly filled d or f shell, its levels are less sure, since its starting structures and spins come from semilocal functionals, and a hybrid too can misplace such a shell.", "These further numbers aren't settled. By DD-RSH-CAM's own states, at +4, +3, +2, +1, 0, −1 and −2, (−1/−2) lies 0.09 eV inside the valence band, and (+2/−2) lies 0.18 eV above the valence-band top."]}, "run_times": ["HSE06 single point, with a search for lower states, in our DFT code, 2 runs (50 atoms): 108 to 274 s each on 8 vCPUs (AMD EPYC).", "HSE06 relaxation, with a search for lower states, in our DFT code, 8 runs (50 atoms): 186 to 1,386 s each on 8 vCPUs (AMD EPYC, Intel Xeon).", "HSE06 band edges of the host in our DFT code, 2 runs (5 atoms): 9 s each on 16 vCPUs (Intel Xeon).", "HSE06 relaxation of the host's own cell in our DFT code (5 atoms): 45 s on 8 vCPUs (Intel Xeon).", "DD-RSH-CAM single point, with a search for lower states, in our DFT code, 2 runs (50 atoms): 323 to 324 s each on 8 vCPUs (AMD EPYC).", "DD-RSH-CAM relaxation, with a search for lower states, in our DFT code, 8 runs (50 atoms): 376 to 5,171 s each on 8 vCPUs (AMD EPYC, Intel Xeon).", "DD-RSH-CAM band edges of the host in our DFT code, 2 runs (5 atoms): 9 to 12 s each on 16 vCPUs (Intel Xeon).", "DD-RSH-CAM relaxation of the host's own cell in our DFT code (5 atoms): 32 s on 8 vCPUs (AMD EPYC).", "HSE06 single point of a reference in our DFT code, 2 runs (1 to 2 atoms): 9 to 69 s each on 8 vCPUs (AMD EPYC, Intel Xeon).", "r²SCAN+rVV10 single point, with a search for lower states, in our DFT code, 4 runs (50 atoms): 123 to 156 s each on 8 vCPUs (Intel Xeon).", "r²SCAN+rVV10 single point of a reference in our DFT code, 2 runs (1 to 2 atoms): 4 to 14 s each on 8 vCPUs (AMD EPYC, Intel Xeon).", "G₀W₀ of the host in our DFT code (5 atoms): 35 s on 16 vCPUs (AMD EPYC).", "G₀W₀ of a doped supercell in our DFT code, 2 runs (50 atoms): 135 to 136 s each on 16 vCPUs (AMD EPYC)."]}